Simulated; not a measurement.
{"formula": "ZnBe3Se4", "space_group": "P-43m", "property": "point defect", "of": {"defect": "Al on Zn's site"}, "method": {"name": "r²SCAN supercell at one k-point, searched from several starting structures in PBEsol, corrected for its size, and set against HSE06's band edges", "program": "VASP 6.6.1, with our DFT code for the band edges and the permittivity, and pydefect 0.10.1 for the correction", "known_error": "Twenty donors' levels were 0.15 eV from measured ones on average, but the seven deeper than 0.1 eV were 0.4 off and the worst 1.4; formation energies were 0.5 eV off for Schottky and Frenkel pairs, nearly all in halides, and a like calculation of neutral oxygen vacancies was 0.8 eV off."}, "notes": ["Charges from +1 to −1 were calculated, in a supercell of 64 atoms whose images lie 10.6 Å apart. There, at one mean-value k-point, away from Γ, VASP relaxed twelve defect structures with PBEsol, and then, with r²SCAN, the best at each charge that the defect held. A relaxation stops, often at its first step in the second functional, once it is predicted to gain under 4 meV more in the first or 8 meV in the second, and that gain is counted. One that runs out of steps may have up to 50 meV left. The size correction (after Kumagai and Oba) uses a static permittivity of 8.1.", "The remaining notes are on the crystal's structure and ground state.", "The gap in r²SCAN is typically 20 to 30% too narrow, by our tests."], "caution": "Some of these results are doubtful; see the notes after them.", "structure": {"cell": {"a": 5.293}, "sites": [["Zn", "1a", 0, 0, 0], ["Be", "3c", 0, 0.5, 0.5], ["Se", "4e", 0.2618, 0.2618, 0.2618]], "relaxed_in": "r²SCAN", "starting_structure": "a calculated one, made by putting other elements into a structure from the Materials Project or the Crystallography Open Database and relaxing it with the learned potential PET-OMat"}, "values": {"host_band_gap_eV": 3.56, "stable_charges": [1, -1], "transition_levels": [{"charges": "+1/-1", "above_valence_band_eV": 3.39, "below_conduction_band_eV": 0.17}], "formation_energy_with_fermi_level_at_valence_band_top_eV": {"+1": -1.62, "0": 1.89, "-1": 5.16}, "formation_energy_with_fermi_level_in_mid_gap_eV": 0.16, "growth_for_these_energies": {"favours_the_defect": "most", "chemical_potentials_from_elements_at_0_K_eV": {"Al": -0.07, "Zn": 0.0}, "in_equilibrium_with": ["the phases into which the crystal would decompose, in its place", "elemental Zn", "solid ZnSe from the Materials Project", "solid ZnAl₂Se₄ from the Materials Project"]}, "capture_of_a_carrier": {"charge_before": -1, "captures": "hole", "zero_phonon_line_eV": 3.27, "relaxation_energy_eV": 0.93, "mean_phonon_energy_meV": 36, "huang_rhys_factor": null, "classical_barrier_to_nonradiative_capture_eV": 1.47, "emission_peak_if_radiative_eV": 2.34, "emission_width_at_300_K_eV": 0.56}}, "ground_state": {"method": "r²SCAN", "program": "our DFT code", "energy_above_hull_meV_per_atom": 25, "magnetic_order": "none"}, "notes_on_the_results": {"notes": ["Aligned by the mean electrostatic potential, HSE06's valence-band top lies 0.34 eV below r²SCAN's, and its conduction-band bottom 0.06 eV above r²SCAN's, whose gap is 3.17 eV with the supercell's settings. Unless it is said below, a deep level stays put while those edges move, so its depth changes by that edge's shift.", "The level (+1/−1) takes more than one electron at once (negative U), and there the charge 0 lies 0.12 eV higher.", "At a charge of +1, it has 4 Se at 2.36 Å, where Zn had 4 Se at 2.40 Å. At a charge of −1, it has 3 Se at 2.40 Å and 3 Be at 2.64 to 2.69 Å, where Zn had 4 Se at 2.40 Å (of which 1 Se is now 3.53 Å away), and lies 1.3 Å off the site.", "These energies put the crystal 25 meV per atom above its competing phases of other formulas, which is within the functional's error, so it is taken as level with them, which narrows the chemical potentials' range or fixes them.", "At a charge of −1 the defect can capture a hole from the valence-band top, which frees 3.27 eV. The atoms then move, by 7.8 amu^½ Å in mass-weighted distance, and give 0.93 eV to phonons, so the emission peaks at 2.34 eV. Of that relaxation, 0.08 eV is the correction for the cell's size, mostly for the ions' polarisation beyond it. The motion and its forces are only those within the cell. By the forces that set off that motion, the phonons' mean energy is 36 meV, and so the Huang–Rhys factor is 26. That makes the band 0.43 eV wide at half its height in the cold, and 0.56 eV at 300 K. The two states' parabolas cross 1.5 eV up, which is the classical barrier to capture without light. Any error in HSE06's gap passes into these energies. This capture is at the level (0/−1), 3.27 eV above the valence-band top and 0.29 eV below the conduction-band bottom. That isn't among the levels above, since the state at a charge of 0 misses being stable by 0.12 eV where it comes nearest. In that state, with one unpaired electron, it has 4 Se at 2.38 to 2.45 Å, where Zn had 4 Se at 2.40 Å. Stiff modes rule the phonons' mean energy, and far softer ones the atoms' motion, so that Huang–Rhys factor can't be trusted. In our tests in GaN, this method's emission peaks were 0.15 to 0.9 eV too low.", "These further numbers aren't settled. At a charge of 0 the search for a trapped electron found one that is bound by 0.23 eV, but only 25% of it lies on its leading atom. The distortion that traps the electron costs 0.94 eV, so that its light would peak at 2.39 eV.", "With the Fermi level less than 1.62 eV above the valence-band top its energy is below zero, so it would form until it had pushed the Fermi level back.", "Only the nearest neighbours are listed, so longer bonds may be left out. HSE06 often makes so wide a gap too narrow, by a few tenths of an eV or, in the widest, by over 2 eV, so levels may lie further from one edge or both than is given, and one just inside the true gap may be missed. The edges' error also passes into the formation energies of charged states, and of those with a shallow or localised carrier."]}, "run_times": {"this_property": ["Our DFT code, r²SCAN single point (8 atoms, 54 k-points): 6 s on 4 vCPUs (AMD EPYC).", "Our DFT code, HSE06 single point (8 atoms, 32 k-points): 10 s on 16 vCPUs (AMD EPYC).", "Our DFT code, r²SCAN single point with band energies (8 atoms, 128 k-points, bands at 4 k-points): 9 s on 4 vCPUs (AMD EPYC).", "Our DFT code, r²SCAN DFPT Γ-point phonons, permittivity and Born charges with their ground state (8 atoms, 54 k-points, further k-points of its own for the field's response): 44 s on 4 vCPUs (AMD EPYC).", "pydefect, finite-size charge corrections, 18 runs: 3 to 4 s each on 4 vCPUs (AMD EPYC), summing to 55 s.", "Its runs, timed or not, include those on the perfect crystal, and any on an element, but not those behind its hull of competing phases."]}}